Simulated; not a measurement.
{"formula": "C15H15Cl5Cu5N3S3", "space_group": "Cm", "property": "surface energy and band edges", "of": {"face": "(1 1 0)", "terminations": ["H, with H at 0.46 Å and C at 0.58 Å beneath it as cut", "H, with H at 0.24 Å and Cl at 0.45 Å beneath it as cut"]}, "method": {"name": "r²SCAN+rVV10 on a slab", "program": "dft"}, "notes": ["The cut breaks 1.7 Cu–Cl (2.18 Å) bonds per nm², for the two new faces together.", "The slab's two sides differ, so its energy and stress are their means, and any pair of numbers is in the order of the terminations.", "The slab is bare and stoichiometric. A learned potential (PET-OMat) chose its cut.", "The remaining notes are on the crystal's structure and ground state.", "r²SCAN binds monovalent Cu in halides too weakly against divalent Cu and the metal, by 0.3 to 0.5 eV for each Cu atom in our tests against measurement. So it makes the real CuCl, CuBr and CuI unstable, and halides with less Cu too stable.", "r²SCAN+rVV10 puts Cu's and Ag's filled d levels too high, so such a compound's gap is typically 0.6 to 1.1 eV too narrow, and can close."], "caution": "Some of these results are doubtful; see the notes after them.", "structure": {"cell": {"a": 10.654, "b": 20.522, "c": 5.275, "beta": 107}, "sites": [["N", "2a", 0, 0, 0], ["N", "4b", 0.0169, 0.2301, 0.3301], ["H", "2a", 0.0693, 0, 0.9009], ["H", "4b", 0.0181, 0.1909, 0.4514], ["H", "4b", 0.1515, 0.1851, 0.1748], ["H", "4b", 0.1674, 0.281, 0.8933], ["H", "4b", 0.3294, 0.3949, 0.2508], ["H", "4b", 0.3806, 0.123, 0.1966], ["H", "4b", 0.3814, 0.2226, 0.4742], ["H", "4b", 0.4954, 0.3997, -0.0033], ["Cu", "2a", 0.5032, 0, 0.061], ["Cu", "4b", 0.1904, 0.4086, 0.6488], ["Cu", "4b", 0.3326, 0.0626, 0.6409], ["C", "2a", 0.8156, 0, 0.2699], ["C", "4b", 0.0257, 0.3373, 0.0257], ["C", "4b", 0.0952, 0.2291, 0.1712], ["C", "4b", 0.1017, 0.282, 0.0162], ["C", "4b", 0.3625, 0.4413, 0.1962], ["C", "4b", 0.4409, 0.2182, 0.3404], ["C", "4b", 0.4424, 0.1643, 0.1883], ["C", "4b", 0.4554, 0.4427, 0.0619], ["S", "2a", 0.694, 0, 0.4351], ["S", "4b", 0.0338, 0.4074, 0.8429], ["Cl", "2a", 0.33, 0, 0.2697], ["Cl", "4b", 0.1519, 0.1054, 0.6812], ["Cl", "4b", 0.3167, 0.3226, 0.6618]], "relaxed_in": "r²SCAN+rVV10", "starting_structure": "a measured one from the Crystallography Open Database", "slab": {"atoms": 138, "thickness_A": 27.4, "surface_cell": {"a": 5.27, "b": 11.56, "gamma": 82.3}}}, "values": {"mean_surface_energy_J_per_m2": null, "ionisation_energy_eV": null, "electron_affinity_eV": null}, "ground_state": {"method": "r²SCAN+rVV10", "program": "dft", "energy_above_hull_meV_per_atom": 190, "magnetic_order": "none"}, "notes_on_the_results": {"notes": ["As cut, the slab has an electric field inside, from a polar cut or from charge that passes between its sides, and it wasn't relaxed. Another termination of this face needn't have one. Such a field tilts a slab's levels, and makes its energy depend on its thickness. So its figures are unreliable, and none is given as a value.", "The remaining notes are on the crystal's structure and ground state.", "Its volume ends 6% smaller than in the measured structure from which it began. The calculation leaves out thermal and zero-point expansion."], "on_the_method": {"known_error": "None applies, since it gives no value."}}, "run_times": {"this_property": ["The learned potential PET-OMat, first guess at the structure, which DFT may not use (46 atoms): 23 s on 4 vCPUs (AMD EPYC).", "The learned potential PET-OMat, screening and relaxations of candidate slabs, 8 runs: from 7 s (at most 128 atoms) to 12 min (at most 200 atoms, 11 faces) on 16 vCPUs, summing to 42 min.", "r²SCAN+rVV10 single point, 23 runs: from 9 s (46 atoms, 24 k-points) to 17 min (276 atoms, 25 k-points, cell with vacuum) on 16 vCPUs, summing to 77 min.", "r²SCAN+rVV10 relaxation in a fixed cell, 2 runs (8 k-points, cell with vacuum): 76 s (138 atoms, 11 steps) and 1.8 min (92 atoms, 15 steps) on 16 vCPUs (AMD EPYC).", "r²SCAN+rVV10 single point with band energies, 3 runs: from 8 s (46 atoms, 12 k-points, bands at 1 k-point) to 3.8 min (138 atoms, 8 k-points, bands at 22 k-points, cell with vacuum) on 16 vCPUs, summing to 4.2 min.", "HSE06 single point with band energies (46 atoms, 20 k-points, bands at 2 k-points): 61 s on 32 vCPUs (Intel Xeon).", "HSE06 single point (92 atoms, 6 k-points, cell with vacuum): 4.4 min on 16 vCPUs (Intel Xeon).", "Together these used 35 vCPU-hours.", "These runs were for 8 cuts of its faces together."]}}